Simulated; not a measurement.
{"formula": "SnGeO4", "space_group": "Cmmm", "property": "Seebeck coefficient against doping and temperature", "of": {"carriers": "holes"}, "method": {"name": "Boltzmann equation at a constant relaxation time, on HSE06's bands with spin–orbit coupling, as our own script fitted them to its levels and r²SCAN's", "program": "The DFT code and BoltzTraP2 26.3.1"}, "notes": ["BoltzTraP2 interpolated the bands from 258 k-points that symmetry leaves distinct, and misses further points near the edges by about 1 meV.", "Each mass is that of one parabolic band with as many holes and the same conductivity or Seebeck coefficient.", "The values without an axis are for grains of all orientations side by side.", "While one sign of carrier conducts, the coefficient depends on how the relaxation time changes with energy, and not on its length. The second set of values has scattering in proportion to the density of states, which in doped crystals missed measurements by more, nearly always falling short, and sometimes had the wrong sign.", "Doping only moves the Fermi level in the static crystal's bands, which is crude at 10²¹ per cm³. Phonon drag and polarons are left out, and whether the crystal can be so doped or so heated isn't calculated.", "The remaining notes are on the crystal's structure and ground state.", "The gap of an oxide of Zn, Cd, In or tetravalent Sn in r²SCAN is often half the real one."], "caution": "Some of these results are doubtful; see the notes after them.", "structure": {"cell": {"a": 6.428, "b": 6.544, "c": 3.043}, "sites": [["Sn", "2a", 0, 0, 0], ["Ge", "2c", 0.5, 0, 0.5], ["O", "4h", 0.2084, 0, 0.5], ["O", "4i", 0, 0.3166, 0]], "relaxed_in": "r²SCAN", "starting_structure": "a calculated one from the Open Quantum Materials Database"}, "values": {"net_doping_per_cm3": [1e+18, 1e+19, 1e+20, 1e+21], "seebeck_coefficient_microvolt_per_K": {"300 K": [536, 340, 157, 47], "600 K": [632, 434, 242, 92], "900 K": [695, 497, 302, 139]}, "seebeck_coefficient_with_scattering_by_density_of_states_microvolt_per_K": {"300 K": [482, 287, 111, 16], "600 K": [571, 373, 183, 37], "900 K": [624, 426, 231, 63]}, "seebeck_coefficient_by_axis_microvolt_per_K": {"a": {"300 K": [535, 339, 156, 44], "600 K": [628, 430, 238, 86], "900 K": [687, 489, 294, 126]}, "b": {"300 K": [537, 340, 157, 46], "600 K": [631, 434, 242, 91], "900 K": [693, 496, 301, 137]}, "c": {"300 K": [537, 340, 158, 51], "600 K": [636, 438, 248, 102], "900 K": [706, 508, 314, 154]}}, "conductivity_over_relaxation_time_1e18_per_ohm_m_s": {"300 K": [0.019, 0.19, 1.9, 15], "600 K": [0.017, 0.17, 1.7, 14], "900 K": [0.015, 0.15, 1.5, 13]}, "conductivity_over_relaxation_time_by_axis_1e18_per_ohm_m_s": {"a": {"300 K": [0.021, 0.21, 2.0, 15], "600 K": [0.019, 0.19, 1.8, 14], "900 K": [0.016, 0.16, 1.6, 13]}, "b": {"300 K": [0.021, 0.21, 2.0, 16], "600 K": [0.019, 0.18, 1.8, 15], "900 K": [0.016, 0.16, 1.6, 13]}, "c": {"300 K": [0.016, 0.16, 1.5, 13], "600 K": [0.015, 0.15, 1.4, 12], "900 K": [0.013, 0.13, 1.3, 12]}}, "fermi_level_below_the_valence_band_top_eV": {"300 K": [-0.1, -0.04, 0.04, 0.22], "600 K": [-0.25, -0.13, 0.0, 0.2], "900 K": [-0.43, -0.25, -0.07, 0.17]}, "conductivity_mass_in_electron_masses": {"300 K": [1.5, 1.5, 1.5, 1.9], "600 K": [1.6, 1.6, 1.7, 2.0], "900 K": [1.9, 1.9, 1.9, 2.2]}, "seebeck_mass_in_electron_masses": {"300 K": [1.4, 1.4, 1.4, 1.6], "600 K": [1.5, 1.5, 1.5, 1.6], "900 K": [1.6, 1.6, 1.6, 1.8]}, "highest_power_factor_over_relaxation_time_1e10_W_per_m_K2_s": {"300 K": 4.6, "600 K": 13, "900 K": 24}, "doping_at_that_power_factor_per_cm3": {"300 K": 1e+20, "600 K": 4e+20, "900 K": 1e+21}, "seebeck_coefficient_at_that_power_factor_microvolt_per_K": {"300 K": 136, "600 K": 136, "900 K": 139}, "gap_of_these_bands_eV": 2.97}, "ground_state": {"method": "r²SCAN", "program": "dft", "energy_above_hull_meV_per_atom": 51, "magnetic_order": "none"}, "notes_on_the_results": {"notes": ["The bands are r²SCAN's, corrected by a fit to HSE06's own levels at 76 k-points. Near the edges the fit misses a point that is left out of it by about 3 meV, on average.", "The bands have a gap of 2.97 eV, against a gap of 1.84 eV in r²SCAN with spin–orbit coupling.", "Within 0.3 eV of their top, the valence bands have maxima at Γ (one valley).", "The highest power factor is sought among the dopings of 10¹⁷ to 10²¹ per cm³ that give the coefficient the carriers' own sign, and leave the Fermi level within 0.5 eV of the gap. At 900 K it is still rising at one of those limits.", "The remaining notes are on the crystal's structure and ground state.", "The crystal's relaxation began in space group P2/m with 6 atoms in the primitive cell, and ended within 0.03 Å of the higher symmetry of space group Cmmm."], "on_the_method": {"known_error": "In our only tests with gaps over 1 eV in r²SCAN, on three oxides and TiCoSb, whose gaps reach 2.2 eV, it fell short of all 14 measured coefficients, typically by a third."}}, "run_times": {"this_property": ["r²SCAN+SOC single point with band energies, 2 runs (6 atoms, 128 k-points): 7 s (bands at 62 k-points) and 14 s (bands at 168 k-points) on 16 vCPUs (AMD EPYC).", "r²SCAN+SOC single point with band energies, 2 runs (6 atoms, 128 k-points): 14 s (bands at 28 k-points) and 16 s (bands at 48 k-points) on 4 vCPUs (AMD EPYC).", "Gaussian-process model of a hybrid's correction to the bands, 3 runs: 1 s each on 4 vCPUs (Intel Xeon), summing to 3 s.", "HSE06+SOC single point with band energies, 2 runs (6 atoms, 72 k-points, light settings): 32 s (bands at 20 k-points) and 38 s (bands at 28 k-points) on 16 vCPUs (AMD EPYC).", "BoltzTraP2, band interpolation and Boltzmann transport (6 atoms, 4 bands, 258 irreducible k-points): 9 s on 4 vCPUs (Intel Xeon).", "BoltzTraP2, band interpolation and search for valleys (6 atoms, 4 bands, 258 irreducible k-points): 7 s on 4 vCPUs (Intel Xeon).", "Together these used 28 vCPU-minutes."]}}